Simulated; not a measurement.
{"formula": "RbNa3Au2Sb2", "space_group": "Pm", "property": "spin–orbit splittings at the band edges", "method": {"name": "r²SCAN with spin–orbit coupling", "program": "dft", "known_error": "In our tests on 11 semiconductors with no atom heavier than tellurium, r²SCAN's split-off energies were typically 5% under the measured ones (in Carrier and Wei, arXiv:cond-mat/0403409), while its gaps are usually too narrow, and its spin splittings have had only one test against measurement (Sakano et al., arXiv:1205.3005)."}, "notes": ["The bands, and so the gap, were made self-consistent with spin–orbit coupling, with no atom moved.", "Coordinates of k are in the reciprocal axes of the conventional cell.", "The remaining notes are on the crystal's structure and ground state.", "Without spin–orbit coupling, a narrow gap in r²SCAN+rVV10 of a compound of Sb, Te, Hg or Tl can be too wide as well as too narrow."], "structure": {"cell": {"a": 5.839, "b": 5.943, "c": 6.722, "beta": 104.24}, "sites": [["Rb", "1a", 0, 0, 0], ["Na", "1a", 0.3725, 0, 0.6655], ["Na", "1b", 0.0881, 0.5, 0.3214], ["Na", "1b", 0.7158, 0.5, 0.6348], ["Au", "2c", 0.5539, 0.2565, 0.1675], ["Sb", "1a", 0.8099, 0, 0.4642], ["Sb", "1b", 0.29, 0.5, 0.8593]], "relaxed_in": "r²SCAN+rVV10", "starting_structure": "a calculated one from the Open Quantum Materials Database"}, "values": {"r²SCAN_gap_without_the_coupling_eV": 0.6, "r²SCAN_gap_with_the_coupling_eV": 0.5, "valence_top_at": "near k = (0.42, 0.01, −0.53)", "conduction_bottom_at": "near k = (0, 0.01, 0.01)", "valence_spin_splitting_meV": 8, "valence_spin_splitting_coefficient_α_eV_Å": 0.24, "conduction_spin_splitting_meV": 11, "conduction_spin_splitting_coefficient_α_eV_Å": 0.77}, "ground_state": {"method": "r²SCAN+rVV10", "program": "dft", "energy_above_hull_meV_per_atom": 39, "magnetic_order": "none"}, "notes_on_the_results": {"notes": ["Without the coupling, neither edge is a threefold level that lies clear of the other bands, so no split-off energy is given.", "Spins at the valence edge: the band's two branches lie 7.8 meV apart. The edge lies 0.103 Å⁻¹ from the zone-boundary point k = (0.5, 0, −0.5), where time reversal makes them meet, and 2.2 meV higher than the band there. Near that point they part by 2αk, with a linear coefficient α of 0.24 eV Å along [0 1 0] and next to nothing across it. The edge was found in a direction in which α is under 0.05 eV Å. The spins keep mostly to one axis, along [2 0 1]. Their component along it makes up 99% of their squared length, with each direction of k weighted by its splitting squared. Rashba's pattern makes up 46% of the spins' squared length, with the same weights.", "Spins at the conduction edge: the band's two branches lie 11 meV apart. The edge lies 0.010 Å⁻¹ from Γ, where time reversal makes them meet, and 3.0 meV lower than the band there. Near Γ they part by 2αk, with a linear coefficient α of 0.77 eV Å along [0 1 0], 0.17 roughly along [3 0 −1], and next to nothing at right angles to both. The edge's offset is partly in a direction with less splitting, and parts the levels only as 0.007 Å⁻¹ would at the largest α. The spins keep mostly to one axis, along [3 0 −2]. Their component along it makes up 96% of their squared length, with each direction of k weighted by its splitting squared. Rashba's pattern makes up 30% of the spins' squared length, with the same weights."]}, "run_times": {"this_property": ["r²SCAN single point, 2 runs (8 atoms): 6 s (40 k-points) and 15 s (200 k-points) on 4 vCPUs (Intel Xeon).", "r²SCAN single point with band energies (8 atoms, 120 k-points, bands at 171 k-points): 14 s on 16 vCPUs (Intel Xeon).", "r²SCAN single point with band energies (8 atoms, 120 k-points, bands at 35 k-points): 32 s on 4 vCPUs (Intel Xeon).", "r²SCAN+SOC single point with band energies (8 atoms, 60 k-points, with a search for the band edges over many further k-points): 32 s on 16 vCPUs (Intel Xeon).", "Together these used 16 vCPU-minutes."]}}